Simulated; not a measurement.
{"formula": "Mg2In3Sn3", "space_group": "Pmmm", "property": "Mössbauer parameters", "of": {"nucleus": "119Sn"}, "method": {"name": "r²SCAN", "program": "dft", "known_error": "In our tests its isomer shifts missed 27 measured ones by 0.12 mm/s on average, and its splittings were typically a quarter off, and too large for tin(II)."}, "notes": ["The parameters are for atoms at rest. Velocities are for the γ ray of 23.87 keV. The splitting has the sign of eQVzz, for the excited level's tabulated quadrupole moment Q of −132 mb (Stone, IAEA, INDC(NDS)-0833, 2021). A site's number counts its element's sites in the structure's order.", "The isomer shift is against CaSnO₃ or SnO₂, from the density at the nucleus by a straight line that is fitted to the measured shifts of 27 sites. How well it ranks similar crystals hasn't been tested.", "Spin–orbit coupling is left out, which can move the gradients at and beside In and Sn. In our tests it moved some heavy elements' by next to nothing, and Bi's in Bi₂Se₃ by over half.", "The remaining notes are on the crystal's structure and ground state.", "r²SCAN puts grey tin, the reference for Sn, about 0.1 eV per atom too far below white tin, the metal (against the real difference in Mehl et al., arXiv:2010.07168). So a metal's formation energy can be about 0.1 eV too high for each Sn atom, as our fit to measured intermetallics also finds, with a wide scatter. That changes its energy above the hull only where elemental Sn is a competing phase."], "structure": {"cell": {"a": 4.48, "b": 5.054, "c": 8.83}, "sites": [["Mg", "2q", 0, 0, 0.2495], ["In", "1e", 0, 0.5, 0], ["In", "2t", 0.5, 0.5, 0.2479], ["Sn", "1b", 0.5, 0, 0], ["Sn", "1d", 0.5, 0, 0.5], ["Sn", "1g", 0, 0.5, 0.5]], "relaxed_in": "r²SCAN", "starting_structure": "a calculated one from the Alexandria database"}, "values": {"sites": {"Sn1": {"isomer_shift_mm_per_s": 2.62, "quadrupole_splitting_mm_per_s": -1.11, "Vzz_1e21_V_per_m2": 13.3, "asymmetry": 0.06, "Vzz_axis": "along b"}, "Sn2": {"isomer_shift_mm_per_s": 2.68, "quadrupole_splitting_mm_per_s": -1.13, "Vzz_1e21_V_per_m2": 13.4, "asymmetry": 0.28, "Vzz_axis": "along b"}, "Sn3": {"isomer_shift_mm_per_s": 2.71, "quadrupole_splitting_mm_per_s": 0.28, "Vzz_1e21_V_per_m2": -3.4, "asymmetry": 0.11, "Vzz_axis": "along c"}}, "mean_isomer_shift_mm_per_s": 2.67}, "ground_state": {"method": "r²SCAN", "program": "dft", "energy_above_hull_meV_per_atom": 106, "magnetic_order": "none"}, "notes_on_the_results": {"notes": ["By Löwdin's projections, Sn1's valence shell holds 1.64 s and 2.79 p electrons, of which the p orbital along the axis of Vzz holds 0.73 electrons, and the two across it 1.03 each on average; Sn2's valence shell holds 1.70 s and 2.79 p electrons, of which the p orbital along the axis of Vzz holds 0.72 electrons, and the two across it 1.03 each on average; Sn3's valence shell holds 1.61 s and 2.63 p electrons, of which the p orbital along the axis of Vzz holds 0.92 electrons, and the two across it 0.85 each on average. These counts move charge from anions to cations, so they compare only between sites with like neighbours, and to about 0.03 electron. In our tests such counts followed large changes of a gradient, but not always those of about 10%. In a few test crystals an s electron was worth about +3.6 mm/s of shift, and a p electron −0.4."]}, "run_times": {"this_property": ["r²SCAN single point with electric field gradients, 2 runs (8 atoms): 11 s (900 k-points) and 22 s (2,002 k-points) on 16 vCPUs (AMD EPYC).", "r²SCAN single point (8 atoms, 432 k-points): 27 s on 4 vCPUs (AMD EPYC).", "Together these used 11 vCPU-minutes."]}}